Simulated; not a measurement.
{"formula": "NaUBr6", "space_group": "C2/c", "property": "altermagnetism and spin splitting", "method": {"name": "r²SCAN+rVV10", "program": "dft", "known_error": "Its classing of a given order agreed with a second analysis for all 137 antiferromagnets in our tests, so it is as sure as the calculated order and structure."}, "notes": ["In the calculated order, spins are opposed in all of the U–U pairs at 6.71 Å and in none at 7.02 Å. The real crystal's pattern can be another.", "The values leave out spin–orbit coupling.", "The remaining notes are on the crystal's structure and ground state.", "A partly filled 5f shell has several states in r²SCAN, and a calculation can end in one that is up to 0.1 eV per atom above the lowest, with another gap and another ranking of the magnetic orders.", "The moments on uranium are the spins alone, without the orbital moment, which opposes the spin and is usually as large or larger. The real moments on uranium, and their order, may be quite different, or they may vanish.", "r²SCAN puts the filled 5f levels of uranium too high and the empty ones too low, so the real gap may be much wider than r²SCAN's, as it was by 1.5 to 2 eV in our tests of three dioxides.", "With spin–orbit coupling a gap in r²SCAN+rVV10 is usually too narrow, so it needn't be nearer the real one than the gap without.", "r²SCAN+rVV10 can choose the wrong magnetic order, or give one to a crystal that really has none."], "values": {"is_altermagnet": false, "largest_spin_moment_within_a_sphere_μB": 1.2}, "structure": {"cell": {"a": 7.055, "b": 12.137, "c": 12.81, "beta": 100.75}, "sites": [["Na", "4e", 0, 0.0825, 0.25], ["U", "4e", 0, 0.417, 0.25], ["Br", "8f", 0.1186, 0.2627, 0.1254], ["Br", "8f", 0.1113, 0.4245, 0.6282], ["Br", "8f", 0.1484, 0.0855, 0.6237]], "relaxed_in": "r²SCAN+rVV10", "starting_structure": "a guess, made by putting other elements into another crystal's structure, and relaxing or resizing it with learned potentials"}, "ground_state": {"method": "r²SCAN+rVV10", "program": "dft", "energy_above_hull_meV_per_atom": 0, "magnetic_order": "antiferromagnetic"}, "notes_on_the_results": {"notes": ["It isn't an altermagnet, since an inversion takes one spin's atoms to the other's, which makes the two spins' bands the same at every k-point. None of the orders that were searched is one."]}}